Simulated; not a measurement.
{"formula": "La4Bi2PN2", "space_group": "C2/m", "property": "relaxed structure and formation energy", "method": {"name": "r²SCAN+rVV10", "program": "our DFT code"}, "notes": ["A learned potential took the relaxation's first steps, and DFT finished it. No distortion of lower symmetry was looked for, except any that an order of spins or orbitals brings, so the crystal may be unstable against one.", "The values with spin–orbit coupling rest on a further run, with no atom moved. All the others leave it out. In our tests on six compounds, our DFT code and VASP differed by 0.01 eV per atom on average in the coupling's effect on the formation energy.", "The hull is built from a list of measured and predicted phases of these elements, in the same method. Most of those were relaxed by a learned potential and then loosely by DFT, which in a few left the potential's cell as it was.", "Without spin–orbit coupling, which lowers free atoms of Tl, Pb, Bi and Po, the cohesive energy is too high.", "The states at the Fermi level are averaged over about 0.1 eV.", "A label such as La1 counts that element's sites, in the structure's order.", "Our list of phases has no other structure of this formula, so none was compared."], "structure": {"cell": {"a": 15.838, "b": 4.214, "c": 8.941, "beta": 116.03}, "sites": [["La", "4i", 0.2175, 0, 0.1335], ["La", "4i", 0.4758, 0, 0.2039], ["Bi", "4i", 0.1026, 0, 0.549], ["P", "2a", 0, 0, 0], ["N", "4i", 0.3238, 0, 0.0163]], "relaxed_in": "r²SCAN+rVV10", "before_relaxation": {"source": "a calculated one from the Alexandria database", "space_group": "C2/m", "cell": {"a": 16.015, "b": 4.168, "c": 9.138, "beta": 115.87}, "sites": [["La", "4i", 0.2168, 0, 0.13], ["La", "4i", 0.4748, 0, 0.2016], ["Bi", "4i", 0.1029, 0, 0.5441], ["P", "2a", 0, 0, 0], ["N", "4i", 0.3241, 0, 0.019]]}}, "values": {"formation_energy_eV_per_atom": -1.383, "energy_above_hull_meV_per_atom": 105, "cohesive_energy_eV_per_atom": 5.29, "band_gap_eV": 0.0, "states_at_fermi_level_per_eV_per_atom": 0.26, "unenhanced_sommerfeld_coefficient_mJ_per_K2_per_mol_of_atoms": 0.62, "density_g_per_cm3": 6.4, "volume_Å3_per_atom": 29.79, "magnetic_order": "none", "formation_energy_with_spin_orbit_eV_per_atom": -1.399, "band_gap_with_spin_orbit_eV": 0.0, "states_at_fermi_level_with_spin_orbit_per_eV_per_atom": 0.23, "dimensions_of_bonding": 3, "is_polar": false, "nearest_neighbours_Å": {"La–N": 2.25, "La–P": 2.92, "Bi–Bi": 2.97}, "neighbours": {"La1": "3 N (1 at 2.34 and 2 at 2.43 Å), 1 P at 3.11 Å, 5 La (2 at 3.65, 2 at 3.85 and 1 at 3.86 Å) and 2 Bi at 3.68 Å", "La2": "1 N at 2.25 Å, 2 P at 2.92 Å, 4 Bi (2 at 3.54 and 2 at 3.64 Å) and 3 La (2 at 3.85 and 1 at 3.86 Å)", "Bi": "1 Bi at 2.97 Å and 6 La (2 at 3.54, 2 at 3.64 and 2 at 3.68 Å)", "P": "6 La (4 at 2.92 and 2 at 3.11 Å) [PLa₆ octahedron, angles 79 to 101°]", "N": "4 La (1 at 2.25, 1 at 2.34 and 2 at 2.43 Å) [NLa₄ tetrahedron, angles 100 to 120°]"}, "lowest_mixture_of_other_formulas": [{"formula": "La2BiN", "space_group": "P4/nmm", "share_of_atoms": 0.5, "formation_energy_eV_per_atom": -1.521, "structure_is_from": "the Materials Project"}, {"formula": "LaBi", "space_group": "Fm-3m", "share_of_atoms": 0.194, "formation_energy_eV_per_atom": -1.305, "structure_is_from": "the Materials Project"}, {"formula": "La2P3N7", "space_group": "C2/c", "share_of_atoms": 0.167, "formation_energy_eV_per_atom": -1.328, "structure_is_by_analogy": true}, {"formula": "LaP", "space_group": "Fm-3m", "share_of_atoms": 0.139, "formation_energy_eV_per_atom": -1.819, "structure_is_from": "the Materials Project"}], "energy_above_that_mixture_meV_per_atom": 105}, "notes_on_the_results": {"notes": ["Through its 1 P and 3 N, La1 shares edges with 4 La, and corners with 6 La (La–N/P–La 101 to 180°). Through its 2 P and 1 N, La2 shares edges with 3 La, and corners with 7 La (La–N/P–La 92 to 180°). That count leaves out Bi.", "The formation energy is relative to double hcp La, rhombohedral Bi, black P (measured enthalpies usually start from red P or else from white P, which lies higher) and N₂ molecules.", "No lower state came from starting with parallel spins."], "on_the_method": {"known_error": "On compounds with a large volume per atom in our tests, it missed measured formation enthalpies by 0.06 eV per atom and volumes by 1.7% on average. Its competing phases and elements may have used any of our builds. Put on one zero, their energies agreed within 0.13 meV per atom in nine of ten, but about one magnetic run in fifty ended in another state."}}, "run_times": {"relaxation_and_ground_state": ["The learned potential PET-MAD, first guess at the structure, which DFT may not use (9 atoms): 12 s on 4 vCPUs (AMD EPYC).", "Our DFT code, r²SCAN+rVV10 single point, 2 runs (9 atoms): 14 s (120 k-points, light settings) and 18 s (48 k-points, spin-polarised) on 4 vCPUs (AMD EPYC).", "Our DFT code, r²SCAN+rVV10 single point, 3 runs (9 atoms): from 9 s (120 k-points, spin-polarised, light settings) to 12 s (384 k-points) on 16 vCPUs (AMD EPYC), summing to 30 s.", "Our DFT code, r²SCAN+rVV10 relaxation (9 atoms, 144 k-points, 7 steps): 17 s on 16 vCPUs (AMD EPYC).", "Our DFT code, r²SCAN+rVV10 single point with band energies (9 atoms, 200 k-points, bands at 239 k-points): 17 s on 16 vCPUs (AMD EPYC).", "Our DFT code, r²SCAN+rVV10 single point with density of states (9 atoms, 80 k-points, 640-point k-mesh for the density of states): 13 s on 16 vCPUs (AMD EPYC).", "Our DFT code, r²SCAN+rVV10+SOC single point with density of states (9 atoms, 80 k-points, 640-point k-mesh for the density of states): 39 s on 16 vCPUs (AMD EPYC).", "Together these used 34 vCPU-minutes."]}}